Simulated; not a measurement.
{"formula": "ZnAlON", "space_group": "Pmc2_1", "property": "Raman spectrum", "method": {"name": "harmonic modes at Γ, from force constants, Born charges and Raman tensors by perturbation theory in r²SCAN, with Placzek's formula for a powder's areas at 532 nm and 300 K, off resonance", "program": "The DFT code, with our own scripts for the modes, their symmetries and their areas", "known_error": "In our tests on 40 insulators, half of 110 measured Raman lines were met within 1.4%, and nine in ten within 7%; the line of largest area was the one that is measured strongest in 8 of 10 crystals (whose spectra we took from memory), and no efficiency was set against a measured one."}, "notes": ["Strongest means of largest area. Widths aren't calculated, and a narrow line may stand taller.", "Only a few kinds of bond are examined in naming a mode's motion, so it may also stretch others.", "Stability away from Γ wasn't calculated.", "The remaining notes are on the crystal's structure and ground state.", "The gap of an oxide of Zn, Cd, In or tetravalent Sn in r²SCAN is often half the real one."], "caution": "Some of these results are doubtful; see the notes after them.", "values": {"lines_allowed_by_symmetry": 21, "strongest_line_cm-1": 353, "strongest_line_percent_of_area": 25, "strongest_line_efficiency_1e-9_per_cm_per_sr": 51, "total_efficiency_1e-9_per_cm_per_sr": 200, "lines": [{"frequency_cm-1": 121, "symmetry": "A2", "area_percent_of_strongest": 11, "kinetic_energy_and_motion": "Zn 87%"}, {"frequency_cm-1": 127, "symmetry": "A1", "area_percent_of_strongest": 20, "kinetic_energy_and_motion": "Zn 78%"}, {"frequency_cm-1": 151, "symmetry": "B2", "area_percent_of_strongest": "<1", "kinetic_energy_and_motion": "Zn 91%"}, {"frequency_cm-1": 202, "symmetry": "A2", "area_percent_of_strongest": 12, "kinetic_energy_and_motion": "Al 68%, O 32%"}, {"frequency_cm-1": 212, "symmetry": "A1", "area_percent_of_strongest": 61, "kinetic_energy_and_motion": "Zn 43%, Al 25%, O 19%"}, {"frequency_cm-1": 225, "symmetry": "B1", "area_percent_of_strongest": "<1", "kinetic_energy_and_motion": "Al 43%, Zn 36%, O 20%"}, {"frequency_cm-1": 296, "symmetry": "B2", "area_percent_of_strongest": 9, "kinetic_energy_and_motion": "Zn 40%, Al 28%, O 19%"}, {"frequency_cm-1": 353, "symmetry": "A1", "area_percent_of_strongest": 100, "kinetic_energy_and_motion": "O 40%, Al 29%, Zn 24%"}, {"frequency_cm-1": 353, "symmetry": "B2", "area_percent_of_strongest": 2, "kinetic_energy_and_motion": "O 66%"}, {"frequency_cm-1": 423, "symmetry": "A1", "area_percent_of_strongest": 10, "kinetic_energy_and_motion": "O 65%, Al 29%"}, {"frequency_cm-1": 492, "symmetry": "B2", "area_percent_of_strongest": 3, "kinetic_energy_and_motion": "O 48%, Al 40%"}, {"frequency_cm-1": 526, "symmetry": "B2", "area_percent_of_strongest": 4, "kinetic_energy_and_motion": "O 48%, Al 47%"}, {"frequency_cm-1": 541, "symmetry": "B1", "area_percent_of_strongest": 15, "kinetic_energy_and_motion": "O 53%, Al 34%; stretches Al–O"}, {"frequency_cm-1": 546, "symmetry": "A2", "area_percent_of_strongest": 16, "kinetic_energy_and_motion": "O 68%, Al 32%; stretches Al–O"}, {"frequency_cm-1": 550, "symmetry": "A1", "area_percent_of_strongest": 84, "kinetic_energy_and_motion": "Al 54%, O 44%; stretches Al–O"}, {"frequency_cm-1": 573, "symmetry": "A2", "area_percent_of_strongest": 29, "kinetic_energy_and_motion": "N 87%"}, {"frequency_cm-1": 602, "symmetry": "B1", "area_percent_of_strongest": 5, "kinetic_energy_and_motion": "N 77%"}, {"frequency_cm-1": 642, "symmetry": "A1", "area_percent_of_strongest": 8, "kinetic_energy_and_motion": "N 82%"}, {"frequency_cm-1": 715, "symmetry": "B2", "area_percent_of_strongest": 3, "kinetic_energy_and_motion": "N 67%, Al 31%; stretches Al–N"}, {"frequency_cm-1": 774, "symmetry": "B2", "area_percent_of_strongest": 2, "kinetic_energy_and_motion": "N 85%; stretches Al–N"}, {"frequency_cm-1": 778, "symmetry": "A1", "area_percent_of_strongest": 8, "kinetic_energy_and_motion": "N 73%, Al 26%; stretches Al–N"}], "optical_modes_by_where_symmetry_allows_them": {"Raman": "4A2", "Raman and infrared": "7A1 + 3B1 + 7B2"}, "mean_electronic_permittivity": 4.2}, "structure": {"cell": {"a": 3.161, "b": 5.446, "c": 5.157}, "sites": [["Zn", "2a", 0, 0.1806, 0], ["Al", "2b", 0.5, 0.3437, 0.4848], ["O", "2a", 0, 0.1888, 0.5871], ["N", "2b", 0.5, 0.347, 0.1282]], "relaxed_in": "r²SCAN", "starting_structure": "a calculated one from the Open Quantum Materials Database"}, "ground_state": {"method": "r²SCAN", "program": "dft", "energy_above_hull_meV_per_atom": 59, "magnetic_order": "none"}, "notes_on_the_results": {"notes": ["The line at 550 cm⁻¹ is 84% as strong as the strongest, so a small error could make them change places.", "In the vibration at 353 cm⁻¹, with the largest move of an atom taken as 0.1 Å, the first-order changes of length include +0.05 Å for Zn–N (1.94 Å long) and −0.13 to −0.01 Å for Zn–O (2.06 to 2.13 Å long, and changing most at 2.06).", "With a least direct gap of only 1.59 eV in r²SCAN, the Raman strengths are rough, and in our test a gap of 1.2 eV gave ZnO the wrong strongest line. They grow fast as a gap narrows, so any error in the gap shows in them, and a laser of 2.33 eV that is near the real gap, or above it, gives other strengths, by resonance.", "Polar modes are given at their transverse frequencies, with only the Raman area that is scattered within about 15 cm⁻¹ of those. Their longitudinal and oblique waves scatter at other frequencies, up to 880 cm⁻¹, and are left out of the lines, the total and the shares.", "The remaining notes are on the crystal's structure and ground state.", "The crystal lies 59 meV per atom above another structure of this formula, one from OQMD in space group Pmc2_1 too but with its atoms arranged differently."]}, "run_times": {"this_property": ["r²SCAN DFPT Γ-point phonons, permittivity and Born charges with their ground state (8 atoms, 168 k-points, further k-points of its own for the field's response): 21 s on 16 vCPUs (AMD EPYC).", "r²SCAN DFPT Raman tensors and χ⁽²⁾ with their ground state (8 atoms, 175 k-points, 832-point k-mesh for the density and further k-points of its own for the field's response): 2.0 min on 16 vCPUs (Intel Xeon).", "Together these used 38 vCPU-minutes."]}}